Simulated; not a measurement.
{"material": "amorphous Ta₀.₆Ho₀.₄O₂.₁ on 4H-SiC", "family": "amorphous insulators on GaN and silicon carbide", "design": {"channel": "4H-SiC", "host": "Ta", "guest": "Ho", "share": 0.4, "nitrogen": 0}, "what": "one periodic stack of amorphous Ta₀.₆Ho₀.₄O₂.₁ and 4H-SiC(0001), with two interfaces", "formula": "Ho12Ta18C120H24O75Si120", "method": "Quenched from the melt with the learned potential PET-MAD, and partly relaxed in r²SCAN (our DFT code) with the channel's inner planes held. The barriers use this stack's line-up, HSE06 edges for the channel, and dielectric-dependent PBE0 edges for the vibrating glass. The channel is two mirrored halves, whose backs are capped with hydrogen and face each other across a gap.", "check_against_measurements": {"summary": "Barriers for holes were compared with 18 photoemission values from three groups, mostly of simple oxides on GaN. A change of insulator within one group's values was 0.63 eV off, against 1.03 eV for predicting no change, but among the metal oxides alone it was hardly better than predicting no change. Barriers for electrons failed the same check (1.6 eV off, no better than no change), and oxynitrides, the interface's own dipole and the other properties are unchecked.", "properties": {"barrier for holes": {"bar": "missed, with an error in a change of 0.63 eV, where 0.5 was allowed and predicting no change gives 1.03", "least_change_taken_as_resolved": "0.65 eV"}}, "failed": {"barrier for electrons": "an error in a change of 1.63 eV, against a bar of 0.50 and 1.60 for predicting no change"}}, "known_limit": "Against 12 measured cases on GaN and SiC, ten of this method's conduction edges were within about 0.8 eV, as often high as low. MgO's was about 3 eV too low, and that of an oxide of Al and Ti 1.5 eV too high. So a change in the barrier for electrons between insulators was no better than predicting none. Where our DFT code holds a lanthanide's 4f shell in the core, it uses pslibrary's PAW files with an added f projector. That projector was set by agreement with VASP, so a repeat in VASP isn't wholly independent.", "caveats": ["The learned potential treated Ho as Y. DFT has Ho with its 4f shell in the core, so the edges leave out any 4f levels.", "By our own rule, a cell is partly crystallised if its cations' strongest Bragg peak is over half a perfect crystal's. Glassy ones have 0.15 to 0.4 of it, and some lie between.", "The hybrid's gaps of these glasses can miss those of real films by about 2 eV either way. Silica's is 9.9 eV against a measured 8.9 (Afanas'ev and Stesmans, 2000), and MgO's barriers on GaN are 2.3 eV for holes and 0.1 for electrons, against a measured 1.2 and 2.8 (Supardan and colleagues, 2019)."], "quench_ps": 13.8, "partly_crystallised": false, "strongest_bragg_peak_of_the_cations": 0.232, "barriers_ev": {"electrons": 0.336, "holes": 2.386}, "r2scan_gap_at_one_k_point_ev": 2.357, "largest_force_left_ev_angstrom": 0.164, "structure_from_learned_potential": {"lattice_angstrom": [[9.228, 5.328, 0.0], [-9.228, 5.328, 0.0], [0.0, 0.0, 44.66]], "sites_fractional": [["Si", 0.0024, 0.5061, 0.6136], ["Si", 0.1681, 0.8352, 0.6133], ["Si", 0.0004, 0.0036, 0.6133], ["Si", 0.174, 0.346, 0.6164], ["Si", 0.3366, 0.6706, 0.6119], ["Si", 0.3386, 0.1675, 0.6153], ["Si", 0.5061, 0.5049, 0.6147], ["Si", 0.674, 0.839, 0.6131], ["Si", 0.4993, 0.9993, 0.6112], ["Si", 0.6666, 0.3333, 0.614], ["Si", 0.8373, 0.6693, 0.6144], ["Si", 0.8349, 0.1713, 0.6115], ["C", 0.1688, 0.67, 0.5987], ["C", 0.3336, 0.0014, 0.599], ["C", 0.1711, 0.1729, 0.6024], ["C", 0.3382, 0.5035, 0.5996], ["C", 0.5051, 0.836, 0.5991], ["C", 0.5016, 0.3349, 0.6003], ["C", 0.6719, 0.671, 0.5998], ["C", 0.837, 0.0052, 0.5984], ["C", 0.6669, 0.1686, 0.5988], ["C", 0.8327, 0.5006, 0.6001], ["C", 0.0014, 0.8368, 0.5997], ["C", 0.0047, 0.3388, 0.6005], ["Si", 0.1667, 0.6671, 0.557], ["Si", 0.3329, 0.0002, 0.557], ["Si", 0.1678, 0.1684, 0.5583], ["Si", 0.3339, 0.4999, 0.5575], ["Si", 0.5009, 0.8335, 0.5569], ["Si", 0.5001, 0.3335, 0.5578], ["Si", 0.6676, 0.6672, 0.5575], ["Si", 0.8339, 0.0005, 0.5567], ["Si", 0.6666, 0.1673, 0.5568], ["Si", 0.8327, 0.5, 0.5575], ["Si", 0.9998, 0.8338, 0.5574], ["Si", 0.0016, 0.3347, 0.5576], ["C", 0.1667, 0.5, 0.5433], ["C", 0.3333, 0.8333, 0.5433], ["C", 0.1667, 1.0, 0.5433], ["C", 0.3333, 0.3333, 0.5433], ["C", 0.5, 0.6667, 0.5433], ["C", 0.5, 0.1667, 0.5433], ["C", 0.6667, 0.5, 0.5433], ["C", 0.8333, 0.8333, 0.5433], ["C", 0.6667, 1.0, 0.5433], ["C", 0.8333, 0.3333, 0.5433], ["C", 0.0, 0.6667, 0.5433], ["C", 0.0, 0.1667, 0.5433], ["Si", 0.1667, 0.5, 0.5009], ["Si", 0.3333, 0.8333, 0.5009], ["Si", 0.1667, 1.0, 0.5009], ["Si", 0.3333, 0.3333, 0.5009], ["Si", 0.5, 0.6667, 0.5009], ["Si", 0.5, 0.1667, 0.5009], ["Si", 0.6667, 0.5, 0.5009], ["Si", 0.8333, 0.8333, 0.5009], ["Si", 0.6667, 1.0, 0.5009], ["Si", 0.8333, 0.3333, 0.5009], ["Si", 0.0, 0.6667, 0.5009], ["Si", 0.0, 0.1667, 0.5009], ["C", 0.1667, 0.6667, 0.4867], ["C", 0.3333, 0.0, 0.4867], ["C", 0.1667, 0.1667, 0.4867], ["C", 0.3333, 0.5, 0.4867], ["C", 0.5, 0.8333, 0.4867], ["C", 0.5, 0.3333, 0.4867], ["C", 0.6667, 0.6667, 0.4867], ["C", 0.8333, 0.0, 0.4867], ["C", 0.6667, 0.1667, 0.4867], ["C", 0.8333, 0.5, 0.4867], ["C", 0.0, 0.8333, 0.4867], ["C", 0.0, 0.3333, 0.4867], ["Si", 0.1667, 0.6667, 0.4445], ["Si", 0.3333, 0.0, 0.4445], ["Si", 0.1667, 0.1667, 0.4445], ["Si", 0.3333, 0.5, 0.4445], ["Si", 0.5, 0.8333, 0.4445], ["Si", 0.5, 0.3333, 0.4445], ["Si", 0.6667, 0.6667, 0.4445], ["Si", 0.8333, 0.0, 0.4445], ["Si", 0.6667, 0.1667, 0.4445], ["Si", 0.8333, 0.5, 0.4445], ["Si", 0.0, 0.8333, 0.4445], ["Si", 0.0, 0.3333, 0.4445], ["C", 1.0, 0.5, 0.4305], ["C", 0.1667, 0.8333, 0.4305], ["C", 0.0, 0.0, 0.4305], ["C", 0.1667, 0.3333, 0.4305], ["C", 0.3333, 0.6667, 0.4305], ["C", 0.3333, 0.1667, 0.4305], ["C", 0.5, 0.5, 0.4305], ["C", 0.6667, 0.8333, 0.4305], ["C", 0.5, 1.0, 0.4305], ["C", 0.6667, 0.3333, 0.4305], ["C", 0.8333, 0.6667, 0.4305], ["C", 0.8333, 0.1667, 0.4305], ["Si", 1.0, 0.5, 0.3881], ["Si", 0.1667, 0.8333, 0.3881], ["Si", 0.0, 0.0, 0.3881], ["Si", 0.1667, 0.3333, 0.3881], ["Si", 0.3333, 0.6667, 0.3881], ["Si", 0.3333, 0.1667, 0.3881], ["Si", 0.5, 0.5, 0.3881], ["Si", 0.6667, 0.8333, 0.3881], ["Si", 0.5, 1.0, 0.3881], ["Si", 0.6667, 0.3333, 0.3881], ["Si", 0.8333, 0.6667, 0.3881], ["Si", 0.8333, 0.1667, 0.3881], ["C", 0.1667, 0.6667, 0.374], ["C", 0.3333, 0.0, 0.374], ["C", 0.1667, 0.1667, 0.374], ["C", 0.3333, 0.5, 0.374], ["C", 0.5, 0.8333, 0.374], ["C", 0.5, 0.3333, 0.374], ["C", 0.6667, 0.6667, 0.374], ["C", 0.8333, 0.0, 0.374], ["C", 0.6667, 0.1667, 0.374], ["C", 0.8333, 0.5, 0.374], ["C", 0.0, 0.8333, 0.374], ["C", 0.0, 0.3333, 0.374], ["H", 0.1667, 0.6667, 0.35], ["H", 0.3333, 0.0, 0.35], ["H", 0.1667, 0.1667, 0.35], ["H", 0.3333, 0.5, 0.35], ["H", 0.5, 0.8333, 0.35], ["H", 0.5, 0.3333, 0.35], ["H", 0.6667, 0.6667, 0.35], ["H", 0.8333, 0.0, 0.35], ["H", 0.6667, 0.1667, 0.35], ["H", 0.8333, 0.5, 0.35], ["H", 0.0, 0.8333, 0.35], ["H", 0.0, 0.3333, 0.35], ["Si", 0.9967, 0.499, 0.9996], ["Si", 0.1619, 0.8347, 0.9987], ["Si", 0.9938, 0.9976, 0.9988], ["Si", 0.1625, 0.3357, 0.9984], ["Si", 0.331, 0.6682, 0.9974], ["Si", 0.3344, 0.1717, 0.9982], ["Si", 0.5003, 0.5049, 0.9994], ["Si", 0.6631, 0.8348, 0.0002], ["Si", 0.4983, 0.001, 0.0002], ["Si", 0.6632, 0.3329, 0.9999], ["Si", 0.8325, 0.67, 0.0022], ["Si", 0.8319, 0.1705, 0.0002], ["C", 0.1638, 0.6676, 0.0126], ["C", 0.331, 0.0017, 0.0128], ["C", 0.1634, 0.1672, 0.0119], ["C", 0.3304, 0.5012, 0.0128], ["C", 0.4967, 0.8336, 0.0136], ["C", 0.4991, 0.336, 0.0137], ["C", 0.6657, 0.6702, 0.0148], ["C", 0.8309, 0.0023, 0.0134], ["C", 0.6648, 0.1678, 0.0144], ["C", 0.8308, 0.5001, 0.0136], ["C", 0.9991, 0.8363, 0.0148], ["C", 0.998, 0.3348, 0.0142], ["Si", 0.1664, 0.6668, 0.0556], ["Si", 0.3327, 0.0003, 0.0557], ["Si", 0.1662, 0.1668, 0.0554], ["Si", 0.3325, 0.5001, 0.0555], ["Si", 0.4991, 0.833, 0.0561], ["Si", 0.4996, 0.3336, 0.056], ["Si", 0.6662, 0.6673, 0.0566], ["Si", 0.8331, 0.0004, 0.0561], ["Si", 0.6663, 0.1668, 0.0565], ["Si", 0.8329, 0.4997, 0.0563], ["Si", 0.0004, 0.8343, 0.0566], ["Si", 0.0, 0.3337, 0.0563], ["C", 0.1667, 0.5, 0.0704], ["C", 0.3333, 0.8333, 0.0704], ["C", 0.1667, 1.0, 0.0704], ["C", 0.3333, 0.3333, 0.0704], ["C", 0.5, 0.6667, 0.0704], ["C", 0.5, 0.1667, 0.0704], ["C", 0.6667, 0.5, 0.0704], ["C", 0.8333, 0.8333, 0.0704], ["C", 0.6667, 1.0, 0.0704], ["C", 0.8333, 0.3333, 0.0704], ["C", 0.0, 0.6667, 0.0704], ["C", 0.0, 0.1667, 0.0704], ["Si", 0.1667, 0.5, 0.1128], ["Si", 0.3333, 0.8333, 0.1128], ["Si", 0.1667, 1.0, 0.1128], ["Si", 0.3333, 0.3333, 0.1128], ["Si", 0.5, 0.6667, 0.1128], ["Si", 0.5, 0.1667, 0.1128], ["Si", 0.6667, 0.5, 0.1128], ["Si", 0.8333, 0.8333, 0.1128], ["Si", 0.6667, 1.0, 0.1128], ["Si", 0.8333, 0.3333, 0.1128], ["Si", 0.0, 0.6667, 0.1128], ["Si", 0.0, 0.1667, 0.1128], ["C", 0.1667, 0.6667, 0.1269], ["C", 0.3333, 0.0, 0.1269], ["C", 0.1667, 0.1667, 0.1269], ["C", 0.3333, 0.5, 0.1269], ["C", 0.5, 0.8333, 0.1269], ["C", 0.5, 0.3333, 0.1269], ["C", 0.6667, 0.6667, 0.1269], ["C", 0.8333, 0.0, 0.1269], ["C", 0.6667, 0.1667, 0.1269], ["C", 0.8333, 0.5, 0.1269], ["C", 0.0, 0.8333, 0.1269], ["C", 0.0, 0.3333, 0.1269], ["Si", 0.1667, 0.6667, 0.1691], ["Si", 0.3333, 0.0, 0.1691], ["Si", 0.1667, 0.1667, 0.1691], ["Si", 0.3333, 0.5, 0.1691], ["Si", 0.5, 0.8333, 0.1691], ["Si", 0.5, 0.3333, 0.1691], ["Si", 0.6667, 0.6667, 0.1691], ["Si", 0.8333, 0.0, 0.1691], ["Si", 0.6667, 0.1667, 0.1691], ["Si", 0.8333, 0.5, 0.1691], ["Si", 0.0, 0.8333, 0.1691], ["Si", 0.0, 0.3333, 0.1691], ["C", 1.0, 0.5, 0.1831], ["C", 0.1667, 0.8333, 0.1831], ["C", 0.0, 0.0, 0.1831], ["C", 0.1667, 0.3333, 0.1831], ["C", 0.3333, 0.6667, 0.1831], ["C", 0.3333, 0.1667, 0.1831], ["C", 0.5, 0.5, 0.1831], ["C", 0.6667, 0.8333, 0.1831], ["C", 0.5, 1.0, 0.1831], ["C", 0.6667, 0.3333, 0.1831], ["C", 0.8333, 0.6667, 0.1831], ["C", 0.8333, 0.1667, 0.1831], ["Si", 1.0, 0.5, 0.2255], ["Si", 0.1667, 0.8333, 0.2255], ["Si", 0.0, 0.0, 0.2255], ["Si", 0.1667, 0.3333, 0.2255], ["Si", 0.3333, 0.6667, 0.2255], ["Si", 0.3333, 0.1667, 0.2255], ["Si", 0.5, 0.5, 0.2255], ["Si", 0.6667, 0.8333, 0.2255], ["Si", 0.5, 1.0, 0.2255], ["Si", 0.6667, 0.3333, 0.2255], ["Si", 0.8333, 0.6667, 0.2255], ["Si", 0.8333, 0.1667, 0.2255], ["C", 0.1667, 0.6667, 0.2396], ["C", 0.3333, 0.0, 0.2396], ["C", 0.1667, 0.1667, 0.2396], ["C", 0.3333, 0.5, 0.2396], ["C", 0.5, 0.8333, 0.2396], ["C", 0.5, 0.3333, 0.2396], ["C", 0.6667, 0.6667, 0.2396], ["C", 0.8333, 0.0, 0.2396], ["C", 0.6667, 0.1667, 0.2396], ["C", 0.8333, 0.5, 0.2396], ["C", 0.0, 0.8333, 0.2396], ["C", 0.0, 0.3333, 0.2396], ["H", 0.1667, 0.6667, 0.2636], ["H", 0.3333, 0.0, 0.2636], ["H", 0.1667, 0.1667, 0.2636], ["H", 0.3333, 0.5, 0.2636], ["H", 0.5, 0.8333, 0.2636], ["H", 0.5, 0.3333, 0.2636], ["H", 0.6667, 0.6667, 0.2636], ["H", 0.8333, 0.0, 0.2636], ["H", 0.6667, 0.1667, 0.2636], ["H", 0.8333, 0.5, 0.2636], ["H", 0.0, 0.8333, 0.2636], ["H", 0.0, 0.3333, 0.2636], ["O", 0.9751, 0.9774, 0.9618], ["O", 0.952, 0.8842, 0.909], ["Ta", 0.4689, 0.2165, 0.7508], ["O", 0.653, 0.3069, 0.6515], ["O", 0.9481, 0.675, 0.8694], ["O", 0.5139, 0.5172, 0.9637], ["O", 0.5135, 0.0108, 0.9633], ["O", 0.748, 0.6128, 0.9148], ["Ta", 0.6596, 0.1569, 0.937], ["O", 0.8404, 0.1308, 0.7442], ["O", 0.5117, 0.0714, 0.829], ["O", 0.5083, 0.2903, 0.7922], ["O", 0.6537, 0.9812, 0.787], ["Ta", 0.2648, 0.5466, 0.6821], ["O", 0.4076, 0.1309, 0.707], ["O", 0.4648, 0.3401, 0.848], ["O", 0.1569, 0.8312, 0.6496], ["O", 0.0734, 0.5276, 0.9085], ["O", 0.3319, 0.0313, 0.7793], ["O", 0.6093, 0.2524, 0.9071], ["O", 0.3362, 0.678, 0.9613], ["O", 0.1304, 0.5991, 0.8351], ["O", 0.6581, 0.3187, 0.9627], ["Ta", 0.8637, 0.5084, 0.75], ["Ho", 0.3091, 0.1231, 0.825], ["O", 0.9904, 0.7154, 0.76], ["O", 0.1499, 0.1668, 0.8512], ["O", 0.8409, 0.87, 0.7659], ["O", 0.6755, 0.8048, 0.9058], ["O", 0.629, 0.5785, 0.7284], ["Ta", 0.796, 0.7991, 0.9367], ["O", 0.0354, 0.2527, 0.7954], ["O", 0.2425, 0.4528, 0.723], ["Ho", 0.1773, 0.0204, 0.9308], ["O", 0.4551, 0.6378, 0.6967], ["O", 0.6533, 0.0843, 0.6979], ["O", 0.5473, 0.7296, 0.8428], ["O", 0.9882, 0.009, 0.6508], ["O", 0.5236, 0.0425, 0.7501], ["Ho", 0.6718, 0.6694, 0.6826], ["O", 0.0041, 0.525, 0.6495], ["O", 0.6655, 0.8348, 0.963], ["O", 0.1679, 0.6421, 0.6961], ["O", 0.7518, 0.3657, 0.8439], ["Ta", 0.0251, 0.9096, 0.7656], ["Ta", 0.9863, 0.1162, 0.8278], ["O", 0.8423, 0.2443, 0.9104], ["Ta", 0.4543, 0.5536, 0.7412], ["O", 0.1892, 0.3811, 0.6533], ["O", 0.3747, 0.7693, 0.8034], ["O", 0.1224, 0.3067, 0.902], ["O", 0.0344, 0.8386, 0.6991], ["O", 0.987, 0.4879, 0.9623], ["Ho", 0.1701, 0.0613, 0.6886], ["O", 0.5226, 0.5152, 0.6504], ["O", 0.6614, 0.3376, 0.7406], ["O", 0.8397, 0.6804, 0.9655], ["O", 0.2126, 0.9035, 0.8412], ["Ho", 0.9519, 0.407, 0.8142], ["O", 0.7064, 0.6181, 0.8256], ["O", 0.4621, 0.5541, 0.7827], ["O", 0.7948, 0.4685, 0.791], ["O", 0.8399, 0.9237, 0.8335], ["O", 0.3418, 0.1815, 0.9616], ["Ta", 0.2897, 0.3462, 0.8806], ["O", 0.3257, 0.2135, 0.9012], ["Ho", 0.7795, 0.7448, 0.8693], ["O", 0.3355, 0.672, 0.6481], ["O", 0.4275, 0.5088, 0.9003], ["Ho", 0.0707, 0.2591, 0.7459], ["Ho", 0.463, 0.7661, 0.9221], ["O", 0.8312, 0.1858, 0.9629], ["Ta", 0.6344, 0.4208, 0.8232], ["O", 0.2784, 0.4519, 0.844], ["Ho", 0.5305, 0.3918, 0.9292], ["Ta", 0.019, 0.6761, 0.679], ["Ta", 0.6612, 0.98, 0.7381], ["Ho", 0.6836, 0.1617, 0.8693], ["O", 0.9826, 0.4355, 0.7576], ["O", 0.8273, 0.1662, 0.6483], ["O", 0.8492, 0.6702, 0.6515], ["Ta", 0.0223, 0.3617, 0.9308], ["O", 0.0163, 0.1593, 0.6967], ["O", 0.743, 0.9018, 0.7055], ["O", 0.1468, 0.8357, 0.9622], ["O", 0.4899, 0.9978, 0.6482], ["O", 0.8728, 0.5486, 0.7072], ["Ho", 0.9879, 0.6556, 0.9297], ["Ta", 0.3487, 0.6487, 0.84], ["O", 0.6994, 0.8571, 0.6496], ["O", 0.1853, 0.8398, 0.9046], ["Ta", 0.8485, 0.0412, 0.6754], ["O", 0.545, 0.7735, 0.7483], ["O", 0.8871, 0.2079, 0.8443], ["Ta", 0.4694, 0.9662, 0.7936], ["O", 0.3499, 0.1546, 0.6519], ["O", 0.5864, 0.0022, 0.9081], ["O", 0.3831, 0.3276, 0.7426], ["Ho", 0.6488, 0.7679, 0.7974], ["O", 0.1403, 0.3383, 0.9619], ["Ta", 0.1451, 0.7499, 0.8664], ["O", 0.3317, 0.7308, 0.8757], ["O", 0.1199, 0.0638, 0.7389], ["O", 0.0867, 0.024, 0.8008], ["Ta", 0.5388, 0.1438, 0.6761]]}, "structure_after_r2scan": {"lattice_angstrom": [[9.228, 5.328, 0.0], [-9.228, 5.328, 0.0], [0.0, 0.0, 44.66]], "sites_fractional": [["Si", 0.0016, 0.5028, 0.6134], ["Si", 0.1677, 0.8342, 0.6148], ["Si", 0.0001, 0.0011, 0.6134], ["Si", 0.1728, 0.3424, 0.6159], ["Si", 0.3366, 0.6683, 0.6125], ["Si", 0.3342, 0.1665, 0.6157], ["Si", 0.5027, 0.5017, 0.6147], ["Si", 0.6732, 0.8374, 0.6133], ["Si", 0.4996, 0.9984, 0.6117], ["Si", 0.6654, 0.3302, 0.6146], ["Si", 0.8381, 0.6665, 0.6152], ["Si", 0.8355, 0.1692, 0.6118], ["C", 0.1689, 0.6692, 0.5996], ["C", 0.3331, 0.9999, 0.6], ["C", 0.1684, 0.1706, 0.6016], ["C", 0.3368, 0.5019, 0.5994], ["C", 0.5041, 0.8345, 0.5995], ["C", 0.5008, 0.333, 0.6008], ["C", 0.6715, 0.6687, 0.6006], ["C", 0.8364, 0.003, 0.5986], ["C", 0.6669, 0.1667, 0.5992], ["C", 0.832, 0.4982, 0.6004], ["C", 0.0016, 0.8344, 0.6003], ["C", 0.0037, 0.3366, 0.6003], ["Si", 0.167, 0.6673, 0.5574], ["Si", 0.3326, 0.9997, 0.5575], ["Si", 0.1672, 0.168, 0.5582], ["Si", 0.3336, 0.4997, 0.5574], ["Si", 0.5008, 0.8332, 0.557], ["Si", 0.5, 0.3331, 0.558], ["Si", 0.6678, 0.6669, 0.5578], ["Si", 0.8339, 0.0002, 0.5568], ["Si", 0.6664, 0.1669, 0.5569], ["Si", 0.8323, 0.4994, 0.5577], ["Si", 0.0, 0.8332, 0.5576], ["Si", 0.0013, 0.3341, 0.5575], ["C", 0.1667, 0.5, 0.5433], ["C", 0.3333, 0.8333, 0.5433], ["C", 0.1667, 1.0, 0.5433], ["C", 0.3333, 0.3333, 0.5433], ["C", 0.5, 0.6667, 0.5433], ["C", 0.5, 0.1667, 0.5433], ["C", 0.6667, 0.5, 0.5433], ["C", 0.8333, 0.8333, 0.5433], ["C", 0.6667, 1.0, 0.5433], ["C", 0.8333, 0.3333, 0.5433], ["C", 0.0, 0.6667, 0.5433], ["C", 0.0, 0.1667, 0.5433], ["Si", 0.1667, 0.5, 0.5009], ["Si", 0.3333, 0.8333, 0.5009], ["Si", 0.1667, 1.0, 0.5009], ["Si", 0.3333, 0.3333, 0.5009], ["Si", 0.5, 0.6667, 0.5009], ["Si", 0.5, 0.1667, 0.5009], ["Si", 0.6667, 0.5, 0.5009], ["Si", 0.8333, 0.8333, 0.5009], ["Si", 0.6667, 1.0, 0.5009], ["Si", 0.8333, 0.3333, 0.5009], ["Si", 0.0, 0.6667, 0.5009], ["Si", 0.0, 0.1667, 0.5009], ["C", 0.1667, 0.6667, 0.4867], ["C", 0.3333, 0.0, 0.4867], ["C", 0.1667, 0.1667, 0.4867], ["C", 0.3333, 0.5, 0.4867], ["C", 0.5, 0.8333, 0.4867], ["C", 0.5, 0.3333, 0.4867], ["C", 0.6667, 0.6667, 0.4867], ["C", 0.8333, 0.0, 0.4867], ["C", 0.6667, 0.1667, 0.4867], ["C", 0.8333, 0.5, 0.4867], ["C", 0.0, 0.8333, 0.4867], ["C", 0.0, 0.3333, 0.4867], ["Si", 0.1667, 0.6667, 0.4445], ["Si", 0.3333, 0.0, 0.4445], ["Si", 0.1667, 0.1667, 0.4445], ["Si", 0.3333, 0.5, 0.4445], ["Si", 0.5, 0.8333, 0.4445], ["Si", 0.5, 0.3333, 0.4445], ["Si", 0.6667, 0.6667, 0.4445], ["Si", 0.8333, 0.0, 0.4445], ["Si", 0.6667, 0.1667, 0.4445], ["Si", 0.8333, 0.5, 0.4445], ["Si", 0.0, 0.8333, 0.4445], ["Si", 0.0, 0.3333, 0.4445], ["C", 1.0, 0.5, 0.4305], ["C", 0.1667, 0.8333, 0.4305], ["C", 0.0, 0.0, 0.4305], ["C", 0.1667, 0.3333, 0.4305], ["C", 0.3333, 0.6667, 0.4305], ["C", 0.3333, 0.1667, 0.4305], ["C", 0.5, 0.5, 0.4305], ["C", 0.6667, 0.8333, 0.4305], ["C", 0.5, 1.0, 0.4305], ["C", 0.6667, 0.3333, 0.4305], ["C", 0.8333, 0.6667, 0.4305], ["C", 0.8333, 0.1667, 0.4305], ["Si", 1.0, 0.5, 0.3881], ["Si", 0.1667, 0.8333, 0.3881], ["Si", 0.0, 0.0, 0.3881], ["Si", 0.1667, 0.3333, 0.3881], ["Si", 0.3333, 0.6667, 0.3881], ["Si", 0.3333, 0.1667, 0.3881], ["Si", 0.5, 0.5, 0.3881], ["Si", 0.6667, 0.8333, 0.3881], ["Si", 0.5, 1.0, 0.3881], ["Si", 0.6667, 0.3333, 0.3881], ["Si", 0.8333, 0.6667, 0.3881], ["Si", 0.8333, 0.1667, 0.3881], ["C", 0.1667, 0.6667, 0.374], ["C", 0.3333, 0.0, 0.374], ["C", 0.1667, 0.1667, 0.374], ["C", 0.3333, 0.5, 0.374], ["C", 0.5, 0.8333, 0.374], ["C", 0.5, 0.3333, 0.374], ["C", 0.6667, 0.6667, 0.374], ["C", 0.8333, 0.0, 0.374], ["C", 0.6667, 0.1667, 0.374], ["C", 0.8333, 0.5, 0.374], ["C", 0.0, 0.8333, 0.374], ["C", 0.0, 0.3333, 0.374], ["H", 0.1667, 0.6667, 0.35], ["H", 0.3333, 0.0, 0.35], ["H", 0.1667, 0.1667, 0.35], ["H", 0.3333, 0.5, 0.35], ["H", 0.5, 0.8333, 0.35], ["H", 0.5, 0.3333, 0.35], ["H", 0.6667, 0.6667, 0.35], ["H", 0.8333, 0.0, 0.35], ["H", 0.6667, 0.1667, 0.35], ["H", 0.8333, 0.5, 0.35], ["H", 0.0, 0.8333, 0.35], ["H", 0.0, 0.3333, 0.35], ["Si", 0.9976, 0.4949, 0.9988], ["Si", 0.1609, 0.8302, 0.9992], ["Si", 0.9931, 0.9938, 0.9991], ["Si", 0.1624, 0.3322, 0.9983], ["Si", 0.3303, 0.6645, 0.998], ["Si", 0.3332, 0.1669, 0.9982], ["Si", 0.4998, 0.5, 0.9988], ["Si", 0.6631, 0.8315, 0.0008], ["Si", 0.4992, 0.9979, 0.9998], ["Si", 0.663, 0.3286, 0.0006], ["Si", 0.8326, 0.6667, 0.0028], ["Si", 0.8313, 0.1653, 0.0015], ["C", 0.1632, 0.6638, 0.0127], ["C", 0.3314, 0.9981, 0.0125], ["C", 0.1633, 0.1643, 0.0118], ["C", 0.3308, 0.4979, 0.0126], ["C", 0.4966, 0.831, 0.0136], ["C", 0.4984, 0.3322, 0.0135], ["C", 0.6645, 0.666, 0.0146], ["C", 0.8305, 0.9982, 0.0141], ["C", 0.664, 0.164, 0.0148], ["C", 0.8316, 0.4966, 0.0134], ["C", 0.999, 0.8331, 0.0152], ["C", 0.9984, 0.3318, 0.0141], ["Si", 0.1659, 0.6659, 0.0556], ["Si", 0.3329, 0.9996, 0.0556], ["Si", 0.166, 0.1663, 0.0553], ["Si", 0.3327, 0.4994, 0.0554], ["Si", 0.4991, 0.8327, 0.0561], ["Si", 0.4994, 0.333, 0.0559], ["Si", 0.6658, 0.6664, 0.0566], ["Si", 0.833, 0.9996, 0.0564], ["Si", 0.6658, 0.1659, 0.0567], ["Si", 0.8333, 0.499, 0.0562], ["Si", 0.0003, 0.8339, 0.0567], ["Si", 0.0003, 0.3336, 0.0563], ["C", 0.1667, 0.5, 0.0704], ["C", 0.3333, 0.8333, 0.0704], ["C", 0.1667, 1.0, 0.0704], ["C", 0.3333, 0.3333, 0.0704], ["C", 0.5, 0.6667, 0.0704], ["C", 0.5, 0.1667, 0.0704], ["C", 0.6667, 0.5, 0.0704], ["C", 0.8333, 0.8333, 0.0704], ["C", 0.6667, 1.0, 0.0704], ["C", 0.8333, 0.3333, 0.0704], ["C", 0.0, 0.6667, 0.0704], ["C", 0.0, 0.1667, 0.0704], ["Si", 0.1667, 0.5, 0.1128], ["Si", 0.3333, 0.8333, 0.1128], ["Si", 0.1667, 1.0, 0.1128], ["Si", 0.3333, 0.3333, 0.1128], ["Si", 0.5, 0.6667, 0.1128], ["Si", 0.5, 0.1667, 0.1128], ["Si", 0.6667, 0.5, 0.1128], ["Si", 0.8333, 0.8333, 0.1128], ["Si", 0.6667, 1.0, 0.1128], ["Si", 0.8333, 0.3333, 0.1128], ["Si", 0.0, 0.6667, 0.1128], ["Si", 0.0, 0.1667, 0.1128], ["C", 0.1667, 0.6667, 0.1269], ["C", 0.3333, 0.0, 0.1269], ["C", 0.1667, 0.1667, 0.1269], ["C", 0.3333, 0.5, 0.1269], ["C", 0.5, 0.8333, 0.1269], ["C", 0.5, 0.3333, 0.1269], ["C", 0.6667, 0.6667, 0.1269], ["C", 0.8333, 0.0, 0.1269], ["C", 0.6667, 0.1667, 0.1269], ["C", 0.8333, 0.5, 0.1269], ["C", 0.0, 0.8333, 0.1269], ["C", 0.0, 0.3333, 0.1269], ["Si", 0.1667, 0.6667, 0.1691], ["Si", 0.3333, 0.0, 0.1691], ["Si", 0.1667, 0.1667, 0.1691], ["Si", 0.3333, 0.5, 0.1691], ["Si", 0.5, 0.8333, 0.1691], ["Si", 0.5, 0.3333, 0.1691], ["Si", 0.6667, 0.6667, 0.1691], ["Si", 0.8333, 0.0, 0.1691], ["Si", 0.6667, 0.1667, 0.1691], ["Si", 0.8333, 0.5, 0.1691], ["Si", 0.0, 0.8333, 0.1691], ["Si", 0.0, 0.3333, 0.1691], ["C", 1.0, 0.5, 0.1831], ["C", 0.1667, 0.8333, 0.1831], ["C", 0.0, 0.0, 0.1831], ["C", 0.1667, 0.3333, 0.1831], ["C", 0.3333, 0.6667, 0.1831], ["C", 0.3333, 0.1667, 0.1831], ["C", 0.5, 0.5, 0.1831], ["C", 0.6667, 0.8333, 0.1831], ["C", 0.5, 1.0, 0.1831], ["C", 0.6667, 0.3333, 0.1831], ["C", 0.8333, 0.6667, 0.1831], ["C", 0.8333, 0.1667, 0.1831], ["Si", 1.0, 0.5, 0.2255], ["Si", 0.1667, 0.8333, 0.2255], ["Si", 0.0, 0.0, 0.2255], ["Si", 0.1667, 0.3333, 0.2255], ["Si", 0.3333, 0.6667, 0.2255], ["Si", 0.3333, 0.1667, 0.2255], ["Si", 0.5, 0.5, 0.2255], ["Si", 0.6667, 0.8333, 0.2255], ["Si", 0.5, 1.0, 0.2255], ["Si", 0.6667, 0.3333, 0.2255], ["Si", 0.8333, 0.6667, 0.2255], ["Si", 0.8333, 0.1667, 0.2255], ["C", 0.1667, 0.6667, 0.2396], ["C", 0.3333, 0.0, 0.2396], ["C", 0.1667, 0.1667, 0.2396], ["C", 0.3333, 0.5, 0.2396], ["C", 0.5, 0.8333, 0.2396], ["C", 0.5, 0.3333, 0.2396], ["C", 0.6667, 0.6667, 0.2396], ["C", 0.8333, 0.0, 0.2396], ["C", 0.6667, 0.1667, 0.2396], ["C", 0.8333, 0.5, 0.2396], ["C", 0.0, 0.8333, 0.2396], ["C", 0.0, 0.3333, 0.2396], ["H", 0.1667, 0.6667, 0.2636], ["H", 0.3333, 0.0, 0.2636], ["H", 0.1667, 0.1667, 0.2636], ["H", 0.3333, 0.5, 0.2636], ["H", 0.5, 0.8333, 0.2636], ["H", 0.5, 0.3333, 0.2636], ["H", 0.6667, 0.6667, 0.2636], ["H", 0.8333, 0.0, 0.2636], ["H", 0.6667, 0.1667, 0.2636], ["H", 0.8333, 0.5, 0.2636], ["H", 0.0, 0.8333, 0.2636], ["H", 0.0, 0.3333, 0.2636], ["O", 0.9737, 0.9712, 0.9623], ["O", 0.9447, 0.8668, 0.9104], ["Ta", 0.4752, 0.1795, 0.7487], ["O", 0.6555, 0.3026, 0.6523], ["O", 0.9421, 0.6568, 0.8719], ["O", 0.513, 0.5054, 0.9628], ["O", 0.5188, 0.0053, 0.9622], ["O", 0.7472, 0.5965, 0.9171], ["Ta", 0.6776, 0.1597, 0.9378], ["O", 0.855, 0.1151, 0.7469], ["O", 0.5204, 0.0387, 0.8277], ["O", 0.5128, 0.2464, 0.7898], ["O", 0.6649, 0.9415, 0.789], ["Ta", 0.2774, 0.5374, 0.6817], ["O", 0.4228, 0.0972, 0.705], ["O", 0.4546, 0.2824, 0.8445], ["O", 0.1541, 0.83, 0.652], ["O", 0.0798, 0.5358, 0.9059], ["O", 0.3416, 0.9911, 0.7762], ["O", 0.638, 0.2583, 0.9065], ["O", 0.3332, 0.6709, 0.9618], ["O", 0.1261, 0.5647, 0.8378], ["O", 0.6582, 0.3095, 0.9632], ["Ta", 0.8693, 0.4733, 0.7496], ["Ho", 0.3011, 0.0706, 0.8211], ["O", 0.973, 0.6774, 0.7605], ["O", 0.155, 0.134, 0.8483], ["O", 0.8379, 0.8531, 0.7617], ["O", 0.6551, 0.7741, 0.907], ["O", 0.6349, 0.549, 0.7229], ["Ta", 0.7885, 0.7842, 0.9372], ["O", 0.0414, 0.2185, 0.7947], ["O", 0.2584, 0.4308, 0.722], ["Ho", 0.1698, 0.0046, 0.9317], ["O", 0.4639, 0.6368, 0.6983], ["O", 0.6904, 0.0742, 0.6976], ["O", 0.5495, 0.7047, 0.8419], ["O", 0.9873, 0.9992, 0.6509], ["O", 0.545, 0.006, 0.7497], ["Ho", 0.6699, 0.6621, 0.6802], ["O", 0.003, 0.5186, 0.6496], ["O", 0.6636, 0.8298, 0.9635], ["O", 0.1727, 0.6252, 0.6964], ["O", 0.7587, 0.3361, 0.843], ["Ta", 0.019, 0.8781, 0.7584], ["Ta", 0.9861, 0.075, 0.8258], ["O", 0.8686, 0.2395, 0.911], ["Ta", 0.4679, 0.5264, 0.7397], ["O", 0.1878, 0.3748, 0.6529], ["O", 0.3708, 0.7356, 0.8035], ["O", 0.171, 0.3377, 0.8999], ["O", 0.039, 0.8151, 0.7057], ["O", 0.9929, 0.4833, 0.9611], ["Ho", 0.1663, 0.0354, 0.6856], ["O", 0.5084, 0.5095, 0.6507], ["O", 0.6704, 0.3008, 0.7385], ["O", 0.8394, 0.6749, 0.9662], ["O", 0.2174, 0.8676, 0.8426], ["Ho", 0.9605, 0.3739, 0.8138], ["O", 0.6955, 0.5704, 0.8273], ["O", 0.4896, 0.5108, 0.7807], ["O", 0.7943, 0.4277, 0.7903], ["O", 0.8436, 0.8819, 0.8329], ["O", 0.339, 0.1713, 0.9615], ["Ta", 0.3141, 0.3196, 0.8751], ["O", 0.3219, 0.1891, 0.9021], ["Ho", 0.7424, 0.6895, 0.8714], ["O", 0.3413, 0.6695, 0.6489], ["O", 0.4851, 0.4739, 0.8882], ["Ho", 0.0847, 0.2381, 0.745], ["Ho", 0.4708, 0.7874, 0.9259], ["O", 0.8272, 0.1715, 0.9646], ["Ta", 0.6334, 0.3777, 0.8212], ["O", 0.2882, 0.4322, 0.8413], ["Ho", 0.5289, 0.3708, 0.9296], ["Ta", 0.0221, 0.659, 0.6802], ["Ta", 0.6883, 0.9477, 0.7419], ["Ho", 0.6989, 0.1447, 0.8695], ["O", 0.9982, 0.4138, 0.7592], ["O", 0.8298, 0.1639, 0.6487], ["O", 0.8506, 0.6637, 0.6527], ["Ta", 0.0525, 0.3724, 0.9272], ["O", 0.0173, 0.1447, 0.6969], ["O", 0.7575, 0.8823, 0.7061], ["O", 0.1434, 0.8279, 0.9627], ["O", 0.4981, 0.9975, 0.6493], ["O", 0.8846, 0.5189, 0.7071], ["Ho", 0.9834, 0.6483, 0.9306], ["Ta", 0.349, 0.6281, 0.8416], ["O", 0.6978, 0.8545, 0.6501], ["O", 0.1841, 0.8267, 0.9055], ["Ta", 0.8463, 0.0338, 0.676], ["O", 0.5542, 0.7354, 0.7512], ["O", 0.8922, 0.1709, 0.8436], ["Ta", 0.4792, 0.931, 0.7928], ["O", 0.3304, 0.1532, 0.6518], ["O", 0.6048, 0.0049, 0.9086], ["O", 0.3984, 0.2959, 0.7403], ["Ho", 0.6552, 0.726, 0.7981], ["O", 0.1428, 0.3343, 0.9614], ["Ta", 0.1362, 0.7162, 0.8695], ["O", 0.3392, 0.7088, 0.8782], ["O", 0.1302, 0.0519, 0.7368], ["O", 0.0822, 0.977, 0.796], ["Ta", 0.5741, 0.1382, 0.678]]}, "definitions": "The barrier for holes is the channel's valence edge less the insulator's, and that for electrons is the insulator's conduction edge less the channel's. By our own rule, the glass's valence edge passes over one filled level for every 20 anions, which in oxides usually puts it 0.2 to 0.7 eV under the highest, and with nitrogen can put it further. Its conduction edge passes over up to as many empty levels that are spread over fewer than ten atoms.", "run_times": ["r²SCAN and HSE06 on the channel's crystal in our DFT code (8 atoms): 8 s on 16 vCPUs (Intel Xeon).", "melt, quench and vibrations of the glass with PET-MAD, 6 runs (93 atoms): 1,452 to 2,060 s each on 4 vCPUs (AMD EPYC).", "r²SCAN relaxation of the glass in our DFT code, 6 runs (93 atoms): 147 to 816 s each on 16 vCPUs (AMD EPYC, Intel Xeon).", "levels of the glass in our DFT code, once with HSE06 and twice with dielectric-dependent PBE0, 6 runs (93 atoms): 201 to 364 s each on 16 vCPUs (AMD EPYC, Intel Xeon).", "melt and quench of the insulator on the channel with PET-MAD, 10 runs (273 atoms): 1,102 to 1,738 s each on 16 vCPUs (AMD EPYC).", "r²SCAN relaxation of the stack in our DFT code, 10 runs (369 atoms): 293 to 980 s each on 16 vCPUs (Intel Xeon)."]}